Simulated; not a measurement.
{"formula": "La4CNCl2", "space_group": "P2/m", "property": "orbital make-up of the electronic states", "method": {"name": "r²SCAN, with Löwdin's projections of the states", "program": "our DFT code", "known_error": "In our tests on 61 crystals, our DFT code and VASP agreed within 0.05 eV on a centre and 1 point on a share nine times in ten, but another choice of orbitals often changes a share by 10 to 60% of itself, and typically moves a centre by 0.1 eV, or by 0.3 for an early metal's d and 0.7 for a metal's p."}, "notes": ["Our DFT code projects the states on free atoms' orbitals, made orthogonal by Löwdin's method, and our own script averages over energy, so counts and shares are approximate.", "A shell's centre is the mean energy of the middle 80% of its filled states, over all its element's atoms, and its marks are the means around their 10% and 90% points. Its count includes its share of the bonds, so a formally empty shell has one too.", "What a shell has below the lowest energy that is counted, as in the 2s bands of N, O and F, is left out, so its count can be short.", "Energies are from the Fermi level, and states are counted down to −12 eV. A shell may have gaps between its marks, so its centre is a mean and needn't be a level. Weight in a distant band can pull a mark far out, and the centre too.", "Densities of states are of both spins, and are converged to about 5%, except beside narrow peaks and in dips. Those at the Fermi level are averaged over about 0.1 eV, so beside a steep edge they take in its tail.", "The rest of the states lies in shells that aren't named, such as most elements' outer s, or in no orbital, as between the atoms. Most metals' empty p shells aren't projected on, so their neighbours' counts and shares take in part of that weight.", "The d shell of La is wide enough to take in part of the neighbours' states, so its weight in the filled states and at the Fermi level can be too high.", "The f shell of La is empty in the free atom, so its count is mixed in from other states, and its weight in the filled states and at the Fermi level depends much on the projection."], "structure": {"cell": {"a": 6.573, "b": 3.809, "c": 7.612, "beta": 106.83}, "sites": [["La", "2m", 0.273, 0, 0.8101], ["La", "2n", 0.2352, 0.5, 0.1923], ["C", "1a", 0, 0, 0], ["N", "1e", 0.5, 0.5, 0], ["Cl", "1f", 0, 0.5, 0.5], ["Cl", "1g", 0.5, 0, 0.5]], "relaxed_in": "r²SCAN", "starting_structure": "a calculated one from the Alexandria database"}, "values": {"filled_shells": {"La 5d": {"electrons_per_atom": 1.9, "centre_eV": -2.27, "lower_mark_eV": -7.2, "upper_mark_eV": -0.3}, "La 4f": {"electrons_per_atom": 0.2, "centre_eV": -2.32, "lower_mark_eV": -6.4, "upper_mark_eV": -0.2}, "C 2p": {"electrons_per_atom": 3.0, "centre_eV": -1.8, "lower_mark_eV": -2.3, "upper_mark_eV": -1.5}, "N 2p": {"electrons_per_atom": 3.9, "centre_eV": -3.17, "lower_mark_eV": -3.5, "upper_mark_eV": -2.6}, "Cl 3p": {"electrons_per_atom": 5.3, "centre_eV": -6.59, "lower_mark_eV": -7.1, "upper_mark_eV": -6.0}}, "states_at_the_fermi_level_per_eV_per_atom": 0.32, "mean_states_per_eV_per_atom_in_ranges_from_the_fermi_level": {"−1.5 to 0 eV": 0.29, "−0.3 to 0 eV": 0.4, "0 to 0.3 eV": 0.25, "0 to 1.5 eV": 0.52}, "shares_at_the_fermi_level_percent": {"La 5d": 81, "La 4f": 11, "C 2p": 2, "Cl 3p": 2, "N 2p": 1, "the rest": 3}, "states_at_the_fermi_level_per_eV_per_atom_of_its_element": {"La 5d": 0.53, "La 4f": 0.073, "C 2p": 0.054, "N 2p": 0.021, "Cl 3p": 0.02}}, "ground_state": {"method": "r²SCAN", "program": "our DFT code", "energy_above_hull_meV_per_atom": 0, "magnetic_order": "none"}, "notes_on_the_results": {"notes": ["Within 1.5 eV of the Fermi level the density of states, per eV and atom and averaged over about 0.1 eV, is highest (1.05) at the upper end of that range. Within 1.5 eV of the Fermi level it is lowest (0.081) at −1.20 eV."]}, "run_times": {"this_property": ["Our DFT code, r²SCAN single point with density of states (8 atoms, 270 k-points, 1,683-point k-mesh for the density of states): 18 s on 16 vCPUs (AMD EPYC)."]}}